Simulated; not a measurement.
{"formula": "CsRuBr6", "space_group": "F-43m", "property": "orbital make-up of the electronic states", "method": {"name": "r²SCAN+rVV10, with Löwdin's projections of the states", "program": "our DFT code", "known_error": "In our tests on 61 crystals, our DFT code and VASP agreed within 0.05 eV on a centre and 1 point on a share nine times in ten, but another choice of orbitals often changes a share by 10 to 60% of itself, and typically moves a centre by 0.1 eV, or by 0.3 for an early metal's d and 0.7 for a metal's p."}, "notes": ["Our DFT code projects the states on free atoms' orbitals, made orthogonal by Löwdin's method, and our own script averages over energy, so counts and shares are approximate.", "A shell's centre is the mean energy of the middle 80% of its filled states, over all its element's atoms, and its marks are the means around their 10% and 90% points. Its count includes its share of the bonds, so a formally empty shell has one too.", "Energies are from the valence-band top, and states are counted down to −12 eV, or −17 for Cs 5p and Br 4p. A shell may have gaps between its marks, so its centre is a mean and needn't be a level. Weight in a distant band can pull a mark far out, and the centre too.", "The shares of the highest filled and the lowest empty state are means over any states that are degenerate with them. Those within 0.3 eV can differ, since a flatter band nearby can outweigh that state.", "The rest of the states lies in shells that aren't named, such as most elements' outer s, or in no orbital, as between the atoms. Most metals' empty p shells aren't projected on, so their neighbours' counts and shares take in part of that weight.", "The empty d shell of Cs isn't projected on, so the other atoms' shares take in part of that weight.", "These states are calculated without spin–orbit coupling, which would split Br 4p and Cs 5p.", "The remaining notes are on the crystal's structure and ground state.", "Without a U, the gap in r²SCAN+rVV10 of a compound with moments on an open d shell can be several times too narrow.", "r²SCAN+rVV10 can choose the wrong magnetic order, or give one to a crystal that really has none."], "caution": "The crystal's structure or ground state is in some doubt; see the notes after the results.", "structure": {"cell": {"a": 10.409}, "sites": [["Cs", "4a", 0, 0, 0], ["Ru", "4c", 0.25, 0.25, 0.25], ["Br", "24g", 0.0125, 0.25, 0.25]], "relaxed_in": "r²SCAN+rVV10", "starting_structure": "a calculated one, made by putting other elements into a structure from the Materials Project or the Crystallography Open Database and relaxing it with the learned potential PET-OMat"}, "values": {"filled_shells": {"Cs 5p": {"electrons_per_atom": 6.0, "centre_eV": -6.64, "lower_mark_eV": -6.7, "upper_mark_eV": -6.1}, "Ru 4d": {"electrons_per_atom": 6.3, "centre_eV": -3.8, "lower_mark_eV": -4.6, "upper_mark_eV": -1.4}, "Br 4p": {"electrons_per_atom": 5.3, "centre_eV": -1.71, "lower_mark_eV": -4.0, "upper_mark_eV": -0.4}}, "shares_within_0.3_eV_of_the_valence_band_top_percent": {"Br 4p": 99}, "shares_within_0.3_eV_of_the_conduction_band_bottom_percent": {"Ru 4d": 60, "Br 4p": 39, "the rest": 1}, "shares_of_the_highest_filled_state_percent": {"Br 4p": 100}, "shares_of_the_lowest_empty_state_percent": {"Ru 4d": 66, "Br 4p": 31, "the rest": 2}}, "ground_state": {"method": "r²SCAN+rVV10", "program": "our DFT code", "energy_above_hull_meV_per_atom": 53, "magnetic_order": "antiferromagnetic"}, "notes_on_the_results": {"notes": ["The highest energy at which Cs 5p holds most of the states is −6.53 eV, and the next band begins 1.75 eV above that.", "The remaining notes are on the crystal's structure and ground state.", "In its magnetic order, a distortion strains the crystal by up to 0.8% and shifts atoms by up to 0.02 Å, which is averaged out in the structure that is given.", "The ground state leaves out spin–orbit coupling, which is strong on Ru, and can change or remove the moments, and with them the order and any gap."]}, "run_times": {"this_property": ["Our DFT code, r²SCAN+rVV10 single point with density of states (16 atoms, 48 k-points, 384-point k-mesh for the density of states, spin-polarised): 50 s on 16 vCPUs (AMD EPYC)."]}}